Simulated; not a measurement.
{"formula": "Sc3Te2Se", "space_group": "C2/m", "property": "orbital make-up of the electronic states", "method": {"name": "r²SCAN, with Löwdin's projections of the states", "program": "our DFT code", "known_error": "In our tests on 61 crystals, our DFT code and VASP agreed within 0.05 eV on a centre and 1 point on a share nine times in ten, but another choice of orbitals often changes a share by 10 to 60% of itself, and typically moves a centre by 0.1 eV, or by 0.3 for an early metal's d and 0.7 for a metal's p."}, "notes": ["Our DFT code projects the states on free atoms' orbitals, made orthogonal by Löwdin's method, and our own script averages over energy, so counts and shares are approximate.", "A shell's centre is the mean energy of the middle 80% of its filled states, over all its element's atoms, and its marks are the means around their 10% and 90% points. Its count includes its share of the bonds, so a formally empty shell has one too.", "Energies are from the Fermi level, and states are counted down to −17 eV. A shell may have gaps between its marks, so its centre is a mean and needn't be a level. Weight in a distant band can pull a mark far out, and the centre too.", "Densities of states are of both spins, and are converged to about 5%, except beside narrow peaks and in dips. Those at the Fermi level are averaged over about 0.1 eV, so beside a steep edge they take in its tail.", "The rest of the states lies in shells that aren't named, such as most elements' outer s, or in no orbital, as between the atoms. Most metals' empty p shells aren't projected on, so their neighbours' counts and shares take in part of that weight.", "The d shell of Sc is wide enough to take in part of the neighbours' states, so its weight in the filled states and at the Fermi level can be too high.", "These states are calculated without spin–orbit coupling, which would split Se 4p and Te 5p."], "structure": {"cell": {"a": 7.031, "b": 12.196, "c": 7.049, "beta": 109.4}, "sites": [["Sc", "4i", 0.209, 0, 0.7118], ["Sc", "8j", 0.2454, 0.1794, 0.2784], ["Te", "2a", 0, 0, 0], ["Te", "2d", 0, 0.5, 0.5], ["Te", "4g", 0, 0.3417, 0], ["Se", "4h", 0, 0.1691, 0.5]], "relaxed_in": "r²SCAN", "starting_structure": "a calculated one from the Alexandria database"}, "values": {"filled_shells": {"Sc 3d": {"electrons_per_atom": 2.0, "centre_eV": -2.75, "lower_mark_eV": -7.7, "upper_mark_eV": -0.2}, "Te 5s": {"electrons_per_atom": 1.7, "centre_eV": -12.66, "lower_mark_eV": -13.2, "upper_mark_eV": -11.8}, "Te 5p": {"electrons_per_atom": 4.7, "centre_eV": -4.26, "lower_mark_eV": -6.0, "upper_mark_eV": -2.9}, "Se 4p": {"electrons_per_atom": 4.7, "centre_eV": -5.45, "lower_mark_eV": -6.5, "upper_mark_eV": -4.2}}, "states_at_the_fermi_level_per_eV_per_atom": 0.4, "mean_states_per_eV_per_atom_in_ranges_from_the_fermi_level": {"−1.5 to 0 eV": 0.33, "−0.3 to 0 eV": 0.53, "0 to 0.3 eV": 0.42, "0 to 1.5 eV": 1.41}, "shares_at_the_fermi_level_percent": {"Sc 3d": 88, "Te 5p": 3, "Se 4p": 1, "the rest": 7}, "states_at_the_fermi_level_per_eV_per_atom_of_its_element": {"Sc 3d": 0.71, "Te 5s": 0.005, "Te 5p": 0.042, "Se 4p": 0.018}}, "ground_state": {"method": "r²SCAN", "program": "our DFT code", "energy_above_hull_meV_per_atom": 63, "magnetic_order": "none"}, "notes_on_the_results": {"notes": ["Within 1.5 eV of the Fermi level the density of states, per eV and atom and averaged over about 0.1 eV, is highest (2.77) at +1.40 eV. Within 1.5 eV of the Fermi level it is lowest (0.028) at the lower end of that range."]}, "run_times": {"this_property": ["Our DFT code, r²SCAN single point with density of states (12 atoms, 6×6×6 k-mesh, 1,210-point k-mesh for the density of states): 49 s on 16 vCPUs (AMD EPYC)."]}}